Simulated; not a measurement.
{"formula": "CaV2(HPO4)(PO4)2", "space_group": "P2_1/c", "property": "effective masses", "method": {"name": "r²SCAN+U without spin–orbit coupling or phonons, as the bare bands' conductivity masses, averaged over each edge's carriers at 300 K", "program": "The DFT code and BoltzTraP2 26.3.1"}, "notes": ["A carrier's mass is the harmonic mean over directions.", "The distance to the next band is the least at one k-point, among the states within 0.1 eV of the edge.", "The moments are held in their order, which a real crystal may have lost at 300 K. Another order, even of nearly the same energy, can halve or double a heavy mass.", "Values are capped at 50 mₑ. A heavier mass is only rough, and the interpolation's noise can make it far too light.", "These masses can depend strongly on the U, and with the same U two codes differed by a quarter in one of our tests. Real carriers in such a crystal may hop as small polarons, which are left out.", "Coordinates of k are in the reciprocal axes of the conventional cell.", "The remaining notes are on the crystal's structure and ground state.", "In our tests on oxides, the gap in r²SCAN with a U missed measured ones by 0.5 eV on average, and was about as often too wide as too narrow.", "r²SCAN+U can choose the wrong magnetic order, or give one to a crystal that really has none."], "caution": "Some of these results are doubtful; see the notes after them.", "structure": {"cell": {"a": 6.353, "b": 20.133, "c": 8.951, "beta": 133.67}, "sites": [["Ca", "4e", 0.2095, 0.0785, 0.064], ["V", "4e", 0.336, 0.0973, 0.7366], ["V", "4e", 0.345, 0.7093, 0.4079], ["H", "4e", 0.3292, 0.0672, 0.4166], ["P", "4e", 0.1435, 0.2488, 0.0848], ["P", "4e", 0.1637, 0.5496, 0.2832], ["P", "4e", 0.2931, 0.6231, 0.88], ["O", "4e", 0.0149, 0.1052, 0.7235], ["O", "4e", 0.0083, 0.7029, 0.3775], ["O", "4e", 0.0497, 0.5208, 0.3727], ["O", "4e", 0.0766, 0.7102, 0.1097], ["O", "4e", 0.0928, 0.0788, 0.4293], ["O", "4e", 0.3189, 0.6022, 0.727], ["O", "4e", 0.3225, 0.2017, 0.0726], ["O", "4e", 0.3397, 0.5001, 0.2743], ["O", "4e", 0.3536, 0.1995, 0.7657], ["O", "4e", 0.3783, 0.6934, 0.949], ["O", "4e", 0.3922, 0.6055, 0.4333], ["O", "4e", 0.5054, 0.5757, 0.0737]], "relaxed_in": "r²SCAN+U (U = 1 eV on V)", "starting_structure": "a calculated one from the Materials Project"}, "values": {"electron_mass_mₑ": 9.3, "electron_masses_by_direction_mₑ": {"along a": 3.1, "normal to the ab plane": "over 50", "along b": "over 50"}, "electron_density_of_states_mass_mₑ": 11, "effective_density_of_conduction_states_at_300_K_per_cm3": 9.7e+20, "conduction_bottom_at": "zone-boundary point k = (0.5, 0, −0.5)", "distance_to_the_next_conduction_band_of_its_spin_eV": 0.0, "hole_mass_mₑ": 21, "hole_masses_by_direction_mₑ": {"along a": 7.8, "normal to the ab plane": "over 50", "along b": "over 50"}, "hole_density_of_states_mass_mₑ": 13, "effective_density_of_valence_states_at_300_K_per_cm3": 1.2e+21, "valence_top_at": "Γ", "distance_to_the_next_valence_band_of_its_spin_eV": 0.0}, "ground_state": {"method": "r²SCAN+U", "program": "dft", "energy_above_hull_meV_per_atom": 2, "magnetic_order": "antiferromagnetic"}, "notes_on_the_results": {"notes": ["Electrons, whose edge lies at the zone-boundary point k = (0.5, 0, −0.5): 3.11 mₑ along a, 650 normal to the ab plane and 1800 along b, with a harmonic mean of 9.28. Their density-of-states mass, with all bands and valleys, is 11.4 mₑ. Two bands of one spin meet at the edge, to within 5 meV.", "Holes, whose edge lies at Γ: 7.82 mₑ along a, 99 normal to the ab plane and 180 along b, with a harmonic mean of 20.9. Their density-of-states mass, with all bands and valleys, is 13.4 mₑ. At the edge's own wavevector, the next band of its spin lies 0.01 eV lower. Among the states within 0.1 eV of the edge, that vertical distance falls to zero.", "The gap of these bands, 1.29 eV, is well under HSE06's, 2.87, but HSE06 can overstate the gaps of such compounds, so either may be the nearer."], "on_the_method": {"known_error": "We have no test on magnets or on bands as narrow as its electrons' and holes', whose masses depend strongly on the functional and the U, and whose real carriers often hop as small polarons."}}, "run_times": {"this_property": ["r²SCAN+U single point with band energies, 6 runs (76 atoms, 60 k-points, spin-polarised): from 4.8 min (bands at 32 k-points) to 11 min (bands at 160 k-points) on 16 vCPUs (AMD EPYC), summing to 51 min.", "BoltzTraP2, band interpolation and Boltzmann transport (76 atoms, 20 bands, 138 irreducible k-points): 5 s on 4 vCPUs (AMD EPYC).", "Together these used 14 vCPU-hours."]}}